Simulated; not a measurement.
{"formula": "Sc6SnSe5", "space_group": "C2/m", "property": "optical response and colour of a metal", "method": {"name": "r²SCAN", "program": "dft", "known_error": "In our tests on 21 metals, its reflectance near 633 nm missed the measured one by 4 percentage points in the median, but by 19 to 28 in copper, TiN and AuAl₂, and in an earlier test by 38 in VN."}, "notes": ["The spectrum is that of independent particles, without local fields or spin–orbit coupling. The free electrons' damping isn't calculated, but taken as 0.1 eV. The transitions between bands are smeared by 0.1 eV, and their lifetimes, which would smooth peaks and dips, are left out.", "A reflectance is a flat surface's at normal incidence, and the colour is that of its mirror reflection in daylight. They and ε are means over polarisations. The film is free-standing and has that mean ε, and the sunlight is AM1.5G. The sphere is far smaller than the wavelength, and a value for a range is a mean over photon energy.", "The lowest plasmon is taken as the first energy at which ε₁ rises through zero with an ε₂ under 2, or under 5 if that zero is sharp. The strongest peak of energy loss can lie far higher. Over 8 eV ε₁ often grazes zero, so the plasmon can be many eV wide, and another zero could have counted. Its energy hasn't been tested against measurement."], "values": {"unscreened_plasma_energy_of_free_electrons_eV": 4.05, "least_unscreened_plasma_energy_over_polarisations_eV": 3.91, "polarisation_of_plasmon_and_onset": "none, as they are those of the mean ε", "lowest_plasmon_eV": 17.73, "interband_onset_eV": null, "reflectance_percent": {"450 nm": 36, "550 nm": 39, "633 nm": 35, "650 nm": 34}, "permittivity_at_633_nm": {"ε1": 4.5, "ε2": 9.4}, "interband_ε2": {"0.5 eV": 20, "0.75 eV": 6.1, "1 eV": 3.6, "1.25 eV": 3.3, "1.5 eV": 4.7, "2 eV": 9.6, "3 eV": 7.0, "5 eV": 7.7}, "colour_CIELAB": {"L*": 68, "a*": -3, "b*": 2, "C*": 4}, "sunlight_absorbed_by_an_opaque_piece_percent": 52, "daylight_through_a_10_nm_film_percent": 41, "width_of_hyperbolic_range_eV": 0.0, "absorption_of_a_small_sphere_in_water_um2_per_um3": {"400 to 700 nm": 22, "700 to 1350 nm": 16}, "mean_interband_ε2_from_800_to_2500_nm": 5.8}, "structure": {"cell": {"a": 6.782, "b": 11.744, "c": 6.785, "beta": 109.39}, "sites": [["Sc", "4i", 0.2549, 0, 0.7479], ["Sc", "8j", 0.2461, 0.3307, 0.7458], ["Sn", "2a", 0, 0, 0], ["Se", "2d", 0, 0.5, 0.5], ["Se", "4g", 0, 0.333, 0], ["Se", "4h", 0, 0.1654, 0.5]], "relaxed_in": "r²SCAN", "starting_structure": "a calculated one from the Alexandria database"}, "ground_state": {"method": "r²SCAN", "program": "dft", "energy_above_hull_meV_per_atom": 47, "magnetic_order": "none"}, "notes_on_the_results": {"notes": ["The free electrons' plasma energy is 4.05 eV (4.3 at 52° from c, 4.0 along b and 3.9 at 32° from a). The mean ε₁ first rises through zero at 1.44 eV, but with an ε₂ of 4.7 that is too damped to count as a plasmon. With such a loss a zero counts only if its width is under a fifth of its energy, and this one's width is 0.44 eV. The lowest zero that is sharp, or has little loss, is the plasmon at 17.73 eV.", "Up to 8 eV, the mean ε₂ of the transitions between bands has local peaks of 10 at 2.2 eV and 7.8 at 5.3 eV. It is already over 1 at 0.3 eV, the lowest energy that is looked at, so no onset is given. A clear window, in which it stays under 1 just above the plasmon, is looked for only where the plasmon lies under 5 eV.", "Between 0.5 and 5 eV, a small sphere of it in water absorbs with its most prominent peak at 1.31 eV, where its cross-section for each volume is 34 μm² per μm³ and ε is −3.6 + 3.9i for the polarisation that absorbs most. The sphere's plasmon needs ε₁ near −3.5 and a small ε₂.", "From 7.57 eV to 7.76 eV, ε₁ is negative for one polarisation and positive for another. But to count as hyperbolic it has to be larger in size than ε₂ in both, and no such range is 0.05 eV wide. Within that stretch it comes nearest at 7.67 eV, where ε is −0.51 + 7.0i nearly perpendicular to the ab plane and 0.47 + 6.5i along b."]}, "run_times": {"this_property": ["r²SCAN single point with independent-particle optics (12 atoms, 252 k-points, 126-point k-mesh for the optics, 185 bands, k·p interpolation between the k-points): 54 s on 16 vCPUs (AMD EPYC)."]}}